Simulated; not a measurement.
{"material": "amorphous SiO₂/largely crystalline HfO₂ with an oxide layer of Gd, at 3.6×10¹⁴ cations/cm²", "family": "thinner and thicker dipole layers between amorphous silica and largely crystalline hafnia", "design": {"dopant": "Gd", "codopant": null, "share": 50, "cations": 4}, "added_cations_1e14_per_cm2": {"Gd": 3.63}, "method": "Learned potentials made this structure. NEP89 quenched the two films, and PET-MAD relaxed them, and then, with every mass set to 25 u, melted the middle of the stack at 5000 K, held it at 3200 K for 4.5 ps, cooled it to 1400 K in 9 ps and then to 100 K, and relaxed it. r²SCAN in VASP at 420 eV (PAW, Γ point, dipole correction) then relaxed it for up to 12 steps, towards 0.12 eV/Å. Atoms tagged 0 stayed where the potentials put them, and those tagged 2 moved as one body. A threshold shift is the vacuum step of a blank, which is the same stack with a layer of HfO₂, less this stack's. The learned potential is poor for open 4f shells, so it melted Y in place of Gd, and only the DFT relaxation tells the two apart. There Gd is trivalent, with its 4f electrons held in the core, so their levels are left out of the gap. Our DFT code has no PAW file of Eu, Gd or Yb with 4f in the core, so VASP calculated these cells. The undoped ones are our DFT code's. The blank's layer has as many cations as this one. What HSE06 adds to the blank is taken from a blank with eight. No cell was tested for whether bonds still join the silica to the hafnia.", "check_against_measurements": "At this dose the method failed its check. With La, Al and Y, mean shifts from the blank were 0.165 V off, where predicting no shift gives 0.166, though the three came out in the measured order. From the stack with no layer, which wasn't the check's zero, they were 0.05 V off. The measured values were interpolated or scaled from other doses, and the other elements and quantities are unchecked at this one. Measured with Gd alone, in other stacks: about −0.35 V from a cap of unknown dose, though +0.11 V without the gate's silicon overlayer (Caraveo-Frescas et al., Applied Physics Letters, 2012).", "limits": "There is no silicon channel, gate metal or fixed charge, and the layer was put at the interface by hand. The potentials have no explicit long-range electrostatics. PET-MAD's energies favour large dipoles more than r²SCAN's do, so it probably exaggerates differences between layers. The slab's free faces can set its gap. The melt's height is fixed by an assumed volume for each oxide, which the added thickness mostly repeats.", "note": "This is one small glass. Its step scatters from glass to glass by 0.6 to 1.2 V, depending on the layer, so only the mean of many is a prediction. A state's shares are of its weight inside VASP's PAW spheres, and another division would give other shares.", "zero_of_the_shifts": "The blank only adds HfO₂ to HfO₂, which should shift nothing, yet its vacuum step lies 0.21 ± 0.05 V from that of the stack with no layer, for an unknown cause. So the zero of these shifts is unsure by about that much, and those from the blank were mostly more negative than the measured ones.", "threshold_shift_of_all_cells_V": {"mean": -0.266, "standard_error": 0.08, "cells": 127, "mean_from_the_stack_with_no_layer": -0.051}, "r2SCAN": {"vacuum_step_hafnia_less_silica_eV": 0.103, "slab_gap_eV": 3.961, "highest_filled_state_shares": {"O": 0.9, "Si": 0.0, "Hf": 0.09, "Gd": 0.01}, "lowest_empty_state_shares": {"O": 0.37, "Si": 0.14, "Hf": 0.05, "Gd": 0.44}, "threshold_shift_V": -0.91, "largest_force_left_eV_per_angstrom": 0.151, "dopants": {"Gd": {"effective_coordination_number": 4.37, "oxygen_bond_angstrom": 2.216, "share_of_its_oxygens_on_Si": 0.18, "share_of_its_oxygens_on_Hf": 0.88}}, "Si_O_Si_bridges": 46, "oxygens_on_one_Si": 4, "O_O_bonds": 0}, "HSE06_on_that_structure": {"slab_gap_eV": 4.917}, "structure_from_the_learned_potentials": {"cell_angstrom": [10.5, 10.5, 28.0], "elements": "O Si Si O O Si Si O O Si O O Si O O O O O Si O O O O O O O O O Si O O Si O O O Si Si O O O Si O O O Si O O Si O O Si Si Si O Si O O O O Si O O Si Si Si O Si Si O O O O Hf Hf O Hf Hf O O O Hf Hf O O O O O O O O O O Hf O O O Hf Hf Hf O O O O O O Hf O Hf O O O O O O O O O Hf Hf Hf O O O Hf O O O Hf O O Hf Hf Hf O O Hf O O Hf O O Hf O Hf O Gd O Gd O O O Gd Gd O", "tags": "1000101111101001001100001010101011101111000010000101110001101010001001101211121122121222121222211212211122211212112222212111111212112122221111221111111111", "positions_angstrom": [[10.251, 0.014, 10.157], [2.773, 7.508, 6.197], [5.548, 6.995, 7.001], [3.584, 1.217, 7.942], [2.668, 2.023, 10.39], [3.217, 6.475, 8.707], [10.409, 4.95, 10.667], [2.754, 3.678, 12.659], [3.956, 10.312, 10.33], [4.552, 9.748, 11.748], [8.251, 2.529, 9.325], [2.497, 7.604, 7.796], [2.682, 3.504, 11.062], [8.548, 8.969, 6.039], [0.393, 4.509, 6.776], [10.433, 8.83, 12.324], [6.854, 7.806, 7.513], [10.115, 5.268, 9.139], [3.828, 1.244, 9.562], [4.718, 8.149, 11.566], [9.142, 8.653, 8.609], [6.147, 5.694, 6.24], [2.276, 0.732, 5.81], [8.913, 0.657, 7.576], [4.185, 5.853, 12.648], [10.33, 0.14, 5.432], [0.768, 0.788, 12.536], [8.212, 4.478, 7.483], [10.212, 10.394, 11.789], [4.796, 1.503, 5.66], [9.147, 4.133, 11.26], [2.027, 4.667, 6.729], [3.016, 6.631, 10.279], [8.624, 10.479, 12.303], [5.217, 2.063, 9.863], [0.05, 9.358, 9.03], [5.336, 3.682, 9.666], [3.799, 10.016, 13.165], [6.004, 10.41, 12.038], [2.182, 7.672, 12.335], [6.69, 4.342, 6.94], [7.545, 0.778, 5.316], [4.416, 7.71, 6.045], [2.776, 3.269, 6.32], [7.338, 0.556, 11.466], [5.593, 3.934, 8.082], [2.401, 5.958, 5.762], [9.656, 5.201, 7.591], [9.346, 6.672, 6.98], [7.419, 2.143, 11.756], [8.824, 0.057, 6.044], [3.702, 4.61, 13.669], [0.79, 7.726, 11.484], [0.866, 8.261, 9.95], [1.202, 10.078, 6.137], [2.55, 5.073, 8.218], [4.798, 6.534, 8.361], [10.492, 6.312, 11.561], [3.976, 4.231, 10.33], [6.364, 1.635, 6.073], [6.622, 4.27, 10.481], [6.475, 1.238, 7.655], [7.897, 3.29, 10.722], [3.366, 1.736, 6.426], [7.773, 1.135, 8.638], [0.888, 9.844, 7.728], [3.579, 7.02, 11.749], [8.456, 7.984, 7.305], [6.737, 3.186, 5.828], [4.429, 4.457, 16.958], [7.453, 0.163, 9.894], [1.851, 8.677, 5.544], [6.646, 3.15, 14.766], [4.646, 2.165, 22.258], [3.33, 0.769, 15.392], [1.053, 3.628, 18.512], [1.357, 8.493, 18.434], [2.895, 1.017, 22.682], [4.747, 9.591, 16.781], [6.391, 9.715, 19.079], [2.893, 10.083, 21.155], [6.398, 10.081, 21.153], [4.91, 3.582, 13.941], [4.645, 3.418, 20.677], [2.956, 5.312, 14.9], [6.398, 8.708, 22.623], [9.896, 8.708, 22.635], [8.156, 8.67, 20.672], [2.958, 7.326, 18.631], [2.893, 6.27, 22.684], [6.87, 3.378, 16.672], [4.646, 0.694, 20.868], [9.893, 4.828, 21.159], [8.145, 5.946, 20.864], [6.396, 1.016, 22.682], [6.687, 7.312, 18.236], [8.082, 8.719, 18.585], [4.645, 7.416, 22.255], [4.47, 3.346, 18.572], [1.137, 8.67, 20.672], [8.148, 3.42, 20.675], [9.92, 9.976, 19.008], [6.229, 4.52, 18.979], [8.129, 4.051, 13.873], [1.144, 0.697, 20.866], [2.892, 4.829, 21.162], [4.644, 5.943, 20.869], [3.394, 0.611, 17.425], [5.013, 1.596, 17.98], [6.397, 3.458, 22.63], [2.512, 2.262, 18.14], [8.148, 0.697, 20.863], [9.9, 7.571, 18.229], [1.42, 7.415, 16.604], [1.144, 3.419, 20.679], [2.891, 8.709, 22.623], [6.395, 6.268, 22.682], [8.148, 2.164, 22.257], [6.395, 4.83, 21.159], [10.058, 6.379, 16.653], [4.646, 8.668, 20.672], [8.372, 9.821, 16.883], [2.808, 4.678, 18.984], [6.216, 5.592, 17.026], [0.985, 4.871, 16.918], [9.95, 4.676, 19.122], [9.198, 7.309, 15.016], [8.147, 7.416, 22.255], [8.343, 5.454, 17.066], [9.891, 3.456, 22.633], [10.081, 0.43, 17.181], [5.184, 10.185, 14.854], [1.142, 7.417, 22.256], [6.614, 1.035, 14.757], [9.892, 6.264, 22.684], [9.896, 10.078, 21.157], [9.895, 1.013, 22.684], [1.143, 5.944, 20.868], [4.817, 8.358, 18.42], [1.407, 10.107, 17.093], [6.438, 8.734, 14.402], [2.913, 5.91, 16.883], [2.895, 3.459, 22.634], [1.144, 2.163, 22.261], [10.204, 0.256, 15.154], [8.406, 9.514, 14.708], [4.661, 6.965, 16.871], [8.224, 3.587, 18.366], [1.267, 4.142, 10.671], [3.054, 9.828, 19.0], [6.298, 5.534, 15.064], [7.772, 6.094, 13.819], [1.699, 10.441, 14.285], [10.034, 2.302, 17.798]]}, "structure_after_r2SCAN": {"cell_angstrom": [10.5, 10.5, 28.0], "elements": "O Si Si O O Si Si O O Si O O Si O O O O O Si O O O O O O O O O Si O O Si O O O Si Si O O O Si O O O Si O O Si O O Si Si Si O Si O O O O Si O O Si Si Si O Si Si O O O O Hf Hf O Hf Hf O O O Hf Hf O O O O O O O O O O Hf O O O Hf Hf Hf O O O O O O Hf O Hf O O O O O O O O O Hf Hf Hf O O O Hf O O O Hf O O Hf Hf Hf O O Hf O O Hf O O Hf O Hf O Gd O Gd O O O Gd Gd O", "tags": "1000101111101001001100001010101011101111000010000101110001101010001001101211121122121222121222211212211122211212112222212111111212112122221111221111111111", "positions_angstrom": [[10.281, 0.019, 10.143], [2.773, 7.508, 6.197], [5.548, 6.995, 7.001], [3.584, 1.217, 7.942], [2.711, 1.951, 10.41], [3.217, 6.475, 8.707], [10.437, 4.898, 10.648], [2.689, 3.728, 12.604], [4.039, 10.254, 10.256], [4.627, 9.667, 11.667], [8.241, 2.527, 9.324], [2.497, 7.604, 7.796], [2.666, 3.454, 11.03], [8.548, 8.969, 6.039], [0.393, 4.509, 6.776], [10.432, 8.785, 12.286], [6.854, 7.806, 7.513], [10.115, 5.268, 9.139], [3.868, 1.209, 9.554], [4.76, 8.071, 11.448], [9.142, 8.653, 8.609], [6.147, 5.694, 6.24], [2.276, 0.732, 5.81], [8.913, 0.657, 7.576], [4.228, 5.82, 12.603], [10.33, 0.14, 5.432], [0.906, 0.693, 12.505], [8.212, 4.478, 7.483], [10.286, 10.377, 11.777], [4.796, 1.503, 5.66], [9.166, 4.105, 11.23], [2.027, 4.667, 6.729], [2.984, 6.586, 10.274], [8.7, 10.497, 12.272], [5.25, 2.039, 9.844], [0.05, 9.358, 9.03], [5.34, 3.661, 9.665], [3.87, 9.914, 13.073], [6.085, 10.295, 11.98], [2.221, 7.675, 12.315], [6.69, 4.342, 6.94], [7.545, 0.778, 5.316], [4.416, 7.71, 6.045], [2.776, 3.269, 6.32], [7.39, 0.521, 11.447], [5.593, 3.934, 8.082], [2.401, 5.958, 5.762], [9.656, 5.201, 7.591], [9.346, 6.672, 6.98], [7.395, 2.108, 11.734], [8.824, 0.057, 6.044], [3.692, 4.587, 13.617], [0.824, 7.693, 11.461], [0.875, 8.249, 9.929], [1.202, 10.078, 6.137], [2.55, 5.073, 8.218], [4.798, 6.534, 8.361], [10.582, 6.255, 11.534], [3.958, 4.186, 10.291], [6.364, 1.635, 6.073], [6.618, 4.257, 10.484], [6.475, 1.238, 7.655], [7.895, 3.279, 10.739], [3.366, 1.736, 6.426], [7.773, 1.135, 8.638], [0.888, 9.844, 7.728], [3.602, 6.983, 11.722], [8.456, 7.984, 7.305], [6.737, 3.186, 5.828], [4.462, 4.401, 16.818], [7.492, 0.136, 9.871], [1.851, 8.677, 5.544], [6.62, 3.131, 14.608], [4.7, 2.09, 22.08], [3.423, 0.696, 15.261], [1.108, 3.554, 18.362], [1.388, 8.446, 18.273], [2.949, 0.942, 22.504], [4.796, 9.519, 16.643], [6.45, 9.65, 18.91], [2.946, 10.007, 20.977], [6.452, 10.006, 20.975], [4.85, 3.498, 13.836], [4.699, 3.343, 20.499], [2.962, 5.319, 14.828], [6.452, 8.633, 22.445], [9.95, 8.632, 22.457], [8.21, 8.595, 20.494], [2.979, 7.289, 18.49], [2.947, 6.194, 22.506], [6.891, 3.339, 16.498], [4.7, 0.618, 20.69], [9.947, 4.752, 20.981], [8.199, 5.871, 20.686], [6.45, 0.941, 22.504], [6.751, 7.27, 18.066], [8.134, 8.66, 18.427], [4.699, 7.34, 22.077], [4.51, 3.277, 18.41], [1.191, 8.594, 20.494], [8.202, 3.345, 20.497], [10.002, 9.903, 18.836], [6.264, 4.465, 18.818], [8.027, 4.06, 13.643], [1.198, 0.622, 20.688], [2.946, 4.754, 20.984], [4.698, 5.868, 20.691], [3.465, 0.557, 17.29], [5.075, 1.529, 17.835], [6.451, 3.382, 22.452], [2.586, 2.207, 17.988], [8.201, 0.621, 20.685], [9.928, 7.51, 18.056], [1.447, 7.357, 16.466], [1.198, 3.343, 20.501], [2.945, 8.634, 22.445], [6.449, 6.193, 22.504], [8.201, 2.088, 22.079], [6.449, 4.755, 20.981], [10.108, 6.285, 16.515], [4.7, 8.593, 20.494], [8.424, 9.782, 16.744], [2.853, 4.628, 18.815], [6.257, 5.527, 16.919], [1.04, 4.805, 16.785], [10.007, 4.602, 18.946], [9.229, 7.229, 14.892], [8.201, 7.34, 22.077], [8.381, 5.389, 16.909], [9.945, 3.38, 22.455], [10.143, 0.364, 17.028], [5.243, 10.126, 14.74], [1.196, 7.342, 22.078], [6.61, 1.013, 14.595], [9.946, 6.189, 22.506], [9.949, 10.002, 20.979], [9.949, 0.937, 22.506], [1.197, 5.869, 20.69], [4.877, 8.305, 18.287], [1.471, 10.046, 16.897], [6.469, 8.645, 14.267], [2.956, 5.852, 16.832], [2.949, 3.383, 22.456], [1.198, 2.088, 22.083], [10.247, 0.203, 15.025], [8.486, 9.409, 14.579], [4.701, 6.892, 16.792], [8.276, 3.465, 18.194], [1.244, 4.019, 10.568], [3.094, 9.776, 18.837], [6.245, 5.449, 14.954], [7.669, 6.136, 13.693], [1.771, 10.226, 14.283], [10.136, 2.219, 17.643]]}, "run_times": ["melt and quench of 2 cells with the learned potential PET-MAD, 64 runs (154 atoms): 1,945 to 4,539 s each on 4 vCPUs (AMD EPYC, Intel Xeon).", "r²SCAN relaxation in VASP, 128 runs (154 atoms): 628 to 22,147 s each on 16 vCPUs (AMD EPYC, Intel Xeon).", "HSE06 single point in VASP, 4 runs (154 atoms): 990 to 1,889 s each on 16 vCPUs (AMD EPYC)."]}